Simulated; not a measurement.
{"fragment": "TiBr4", "formula": "TiBr4", "face": "Al₃Ti(110)", "about": "Part of a network of reactions for the thermal atomic layer deposition of Al3Ti on itself. The slab was cut from the crystal at rev-vdW-DF2's lattice (a = 3.833, c = 8.610 Å), and is 8.1 Å thick, with its lowest 57% of atoms held and Al outermost. In rev-vdW-DF2 it had the lowest surface energy of 23 endings of 9 low-index faces that aren't polar, each in its smallest cell, at chemical potentials midway between those of the film's equilibria with its two neighbouring solids. In rev-vdW-DF2's tests of this slab with Cl, CO and an adatom, a finer k-mesh than the energies' moved an energy of adsorption by up to 0.03 eV (1.9%), a wider cell (where the site was the same) by 0.007 eV (0.5%), and more held layers by 0.07 eV (4.5%), where the percentages are of those energies' mean size.", "method": "Plane-wave PAW DFT. rev-vdW-DF2 made the structures and vibrations, from starts that learned potentials proposed, and r²SCAN+rVV10, optB88-vdW and RPBE are single points on those structures. optB88-vdW is close kin to rev-vdW-DF2, so their agreement shows little, and RPBE has no dispersion, so it binds large fragments too weakly. A star marks what is adsorbed. Each fragment is alone in its cell on a clean face, where a film that grows is crowded and rough. Energies are electronic, with no zero-point energy unless they say so. The slab is Al66Ti18, with its lowest 48 atoms held, in a cell of 1.40 nm² by 25 Å, with a dipole correction. Its k-mesh is 2×2 shifted for structures and 3×3 shifted for energies, which are extrapolated from a Gaussian smearing of 0.2 eV. Each energy had a search for lower electronic states. rev-vdW-DF2's also tested for a magnet, and the other methods have spin only where it found one. Free molecules and solids were relaxed in rev-vdW-DF2 too, in cells and meshes of their own, and each method has one cutoff for them and the slab. Atoms count as bonded within 1.22 times the sum of their covalent radii plus 0.1 Å, and hollows of different stacking aren't told apart. Wavenumbers are with the slab held still, so by the reduced mass the stretch of a bond to one of its atoms is too low, by up to about half where that atom is much the lighter.", "search": "The learned potential PET-MAD relaxed 112 starts, which were made by bringing the free molecule down onto the face, and as that could put its centre on the slab, 72 more that were docked. It then tried 96 changes to the lowest. Another learned potential relaxed 144 more starts. DFT relaxed 2 of the proposed structures.", "known_errors": ["Against 9 binding energies of H, O and small molecules on Ru, Rh and Ir, derived from measurements, the mean absolute error was 0.33 eV (29% of the mean size) in rev-vdW-DF2, 0.49 (43%) in r²SCAN+rVV10, 0.33 (29%) in optB88-vdW and 0.29 (25%) in RPBE. In rev-vdW-DF2, all of them were too strong. RPBE's error is mostly that of NH₃ and two alkanes, which it binds too weakly or not at all. In rev-vdW-DF2, 7 differences between them of over 0.2 eV (0.61 on average) were 25% off, and 100% had the right sign. So rev-vdW-DF2 missed our pass mark (0.2 eV and 25%, with differences under 50% off and 85% right in sign). Trends between faces are barely tested. No measured case had a halogen, a precursor or a large ligand, or was on Mo or a compound.", "In all 26 whole reactions that were checked against tabulated enthalpies (of metal halides, carbonyls and RuO₄), all four methods put the way from the gaseous precursor to the film too far uphill, by a mean 1.6 to 1.9 eV a molecule (47% to 57% of the mean size). Their spread doesn't show this error, and how it's shared among the steps is unknown.", "A random 75 early fragments were searched again, about three times as hard and from another seed. In rev-vdW-DF2 that found a state over 0.1 eV lower (3% of a mean formation energy) in 6 of them, by at most 0.8 eV. The larger ones among them had had about 50 to 65 starts on PET-MAD, where later ones have 112."], "first_starts_that_became_something_else_on_PET-MAD": {"TiBr3* + Br*": 2}, "adsorption_energy_eV": {"reaction": "TiBr4(g) → TiBr4*", "rev-vdW-DF2": -2.3, "r²SCAN+rVV10": -2.47, "optB88-vdW": -2.31, "RPBE": -1.0, "range": "1.47 eV, 73% of their mean size (0.17 eV without RPBE)", "signs": "agree"}, "formation_energy_eV": {"reaction": "Ti(solid) + 4 HBr(g) → TiBr4* + 2 H2(g)", "rev-vdW-DF2": -7.19, "r²SCAN+rVV10": -7.64, "optB88-vdW": -7.47, "RPBE": -5.76, "range": "1.88 eV, 27% of their mean size (0.45 eV without RPBE)", "signs": "agree"}, "desorption": {"about": "Whole, by detailed balance with an ideal gas, assuming that every collision sticks with no barrier, on 15 sites a nm². It may react sooner. The adsorbate's atoms vibrate harmonically on a rigid slab, with imaginary modes and those under 50 cm⁻¹ raised to that, which understates the entropy of what is loosely bound.", "°C": [200, 300, 400], "rev-vdW-DF2_zero_point_change_on_adsorbing_eV": 0.01, "free_energy_of_adsorption_at_10_Pa_eV": {"rev-vdW-DF2": [-0.94, -0.67, -0.4], "r²SCAN+rVV10": [-1.11, -0.84, -0.57], "optB88-vdW": [-0.95, -0.68, -0.41], "RPBE": [0.36, 0.63, 0.9]}, "log10_rate_constant_per_s": {"rev-vdW-DF2": [-6.4, -2.3, 0.5], "r²SCAN+rVV10": [-8.2, -3.8, -0.7], "optB88-vdW": [-6.5, -2.4, 0.5], "RPBE": [7.5, 9.1, 10.3], "range": [15.7, 12.9, 11.0], "range_without_RPBE": [1.8, 1.5, 1.2]}}, "in_rev-vdW-DF2": {"bonded": "Ti to 4 Al and 1 Ti; Br to 1 Al (×4)", "bonds_to_the_slab_Å": {"Ti1–Ti(s)": [2.81], "Ti1–Al(s)": [3.02, 3.02, 3.02, 3.02], "Br2–Al(s)": [2.52], "Br3–Al(s)": [2.52], "Br4–Al(s)": [2.52], "Br5–Al(s)": [2.52]}, "own_bonds_Å": {"Ti1–Br2": 2.6, "Ti1–Br3": 2.6, "Ti1–Br4": 2.61, "Ti1–Br5": 2.61}, "bader_charge_e": -1.59, "bader_charges_e": {"Ti1": 1.19, "Br2": -0.69, "Br3": -0.69, "Br4": -0.69, "Br5": -0.69}, "work_function_eV": {"clean": 4.3, "with_it": 4.59}, "d_band_centre_of_the_bonded_atoms_when_clean_eV": 1.23, "moment_of_the_cell_μB": 0.13, "largest_move_of_a_slab_atom_Å": 0.1, "wavenumbers_cm-1": "25 38 45 79 98 98 106 117 121 121 125 141 214 238 240", "poses_and_their_eV_above_it_on_the_structures_mesh": [["Ti to 4 Al and 1 Ti; Br to 1 Al (×4)", 0.0], ["Ti to 5 Al; Br to 1 Al (×4)", 0.56]], "structure_Å": "Ti1 0.00 0.00 1.63; Br2 -1.73 -1.73 2.51; Br3 1.73 1.73 2.52; Br4 1.71 -1.76 2.52; Br5 -1.71 1.76 2.52; Ti(s) 0.00 0.00 -1.18; Al(s) 1.39 2.17 0.06; Al(s) -1.39 -2.17 0.06; Al(s) -1.39 2.17 0.06; Al(s) 1.39 -2.17 0.06"}, "doubts": ["Some of these results are doubtful; see the notes after them."], "notes_on_the_results": {"doubts": ["It has a moment in r²SCAN+rVV10 that differs from rev-vdW-DF2's by over 2 μB, so that energy may include the slab's own magnetism.", "It had the program's warning on its electronic state: unconfirmed state."]}, "run_times": ["a search for a fragment's poses with the learned potential PET-MAD (89 atoms): 945 s on 16 vCPUs (Intel Xeon).", "relaxations with a learned potential, and not DFT (89 atoms): 17 s on one shared H100.", "rev-vdW-DF2 relaxation of a slab, 3 runs (84 to 89 atoms): 22 to 447 s each on 16 vCPUs (AMD EPYC, Intel Xeon).", "rev-vdW-DF2 single point on a slab, with a search for lower electronic states, 3 runs (84 to 89 atoms): 16 to 228 s each on 16 vCPUs (AMD EPYC).", "r²SCAN+rVV10 single point on a slab, with a search for lower electronic states, 2 runs (84 to 89 atoms): 87 to 895 s each on 16 vCPUs (AMD EPYC).", "optB88-vdW single point on a slab, with a search for lower electronic states, 2 runs (84 to 89 atoms): 23 to 1,635 s each on 16 vCPUs (AMD EPYC, Intel Xeon).", "RPBE single point on a slab, with a search for lower electronic states, 2 runs (84 to 89 atoms): 21 to 661 s each on 16 vCPUs (AMD EPYC, Intel Xeon).", "rev-vdW-DF2 force constants of an adsorbate by finite differences in the DFT code (89 atoms): 430 s on 16 vCPUs (AMD EPYC)."]}